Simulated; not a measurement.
{"formula": "C4H8CdO6", "space_group": "P2_1/c", "property": "effective masses", "method": {"name": "r²SCAN+rVV10 without spin–orbit coupling or phonons, as the bare bands' conductivity masses, averaged over each edge's carriers at 300 K", "program": "The DFT code and BoltzTraP2 26.3.1", "known_error": "We have no test on bands as narrow as its holes', whose masses depend strongly on the functional, and whose real carriers often hop as small polarons, while in our tests the electrons' masses of 12 semiconductors were 8% off HSE06's."}, "notes": ["A carrier's mass is the harmonic mean over directions.", "The distance to the next band is the least at one k-point, among the states within 0.1 eV of the edge.", "The remaining notes are on the crystal's structure and ground state.", "The gap in r²SCAN+rVV10 is typically 20 to 30% too narrow, by our tests."], "caution": "The crystal's structure or ground state is in some doubt; see the notes after the results.", "structure": {"cell": {"a": 7.104, "b": 14.671, "c": 7.925, "beta": 126.21}, "sites": [["Cd", "4e", 0.1012, 0.1971, 0.094], ["H", "4e", 0.0451, 0.5044, 0.199], ["H", "4e", 0.2299, 0.6597, 0.8281], ["H", "4e", 0.2526, 0.5738, 0.7256], ["H", "4e", 0.2638, 0.5687, 0.4076], ["H", "4e", 0.2907, 0.497, 0.0563], ["H", "4e", 0.406, 0.0595, 0.791], ["H", "4e", 0.4475, 0.1923, 0.941], ["H", "4e", 0.5462, 0.21, 0.8107], ["C", "4e", 0.0775, 0.6387, 0.12], ["C", "4e", 0.1856, 0.5523, 0.2444], ["C", "4e", 0.3613, 0.5082, 0.2199], ["C", "4e", 0.4169, 0.0621, 0.1857], ["O", "4e", 0.0293, 0.1915, 0.3345], ["O", "4e", 0.0899, 0.6586, -0.0269], ["O", "4e", 0.2381, 0.6414, 0.7141], ["O", "4e", 0.2755, 0.0398, 0.2258], ["O", "4e", 0.3765, 0.1297, 0.0695], ["O", "4e", 0.4574, 0.2375, 0.8552]], "relaxed_in": "r²SCAN+rVV10", "starting_structure": "a measured one from the Crystallography Open Database"}, "values": {"electron_mass_mₑ": 0.94, "electron_masses_by_direction_mₑ": {"at 3° from the normal to the ab plane": 0.73, "at 3° from a": 0.97, "along b": 1.3}, "electron_mass_within_layers_mₑ": 0.84, "electron_density_of_states_mass_mₑ": 0.94, "effective_density_of_conduction_states_at_300_K_per_cm3": 2.3e+19, "conduction_bottom_at": "Γ", "distance_to_the_next_conduction_band_eV": 0.08, "hole_mass_mₑ": 6.4, "hole_masses_by_direction_mₑ": {"at 4° from c": 3.5, "along b": 8.1, "at 4° from the normal to the bc plane": 16}, "hole_mass_within_layers_mₑ": 5.8, "hole_density_of_states_mass_mₑ": 5.8, "effective_density_of_valence_states_at_300_K_per_cm3": 3.5e+20, "valence_top_at": "Γ", "distance_to_the_next_valence_band_eV": 0.0}, "ground_state": {"method": "r²SCAN+rVV10", "program": "dft", "energy_above_hull_meV_per_atom": 70, "magnetic_order": "none"}, "notes_on_the_results": {"notes": ["The remaining notes are on the crystal's structure and ground state.", "The crystal's relaxation moved far from the starting structure.", "Its volume ends 8% smaller than in the measured structure from which it began. The calculation leaves out thermal and zero-point expansion."]}, "run_times": {"this_property": ["r²SCAN+rVV10 single point with band energies, 6 runs (76 atoms, 18 k-points): from 18 s (bands at 33 k-points) to 2.0 min (bands at 320 k-points) on 16 vCPUs (AMD EPYC), summing to 6.5 min.", "BoltzTraP2, band interpolation and Boltzmann transport (76 atoms, 12 bands, 394 irreducible k-points): 12 s on 4 vCPUs (AMD EPYC).", "Together these used 1.8 vCPU-hours."]}}